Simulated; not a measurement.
{"formula": "Fe3B", "space_group": "Pnma", "property": "Bader charges", "method": {"name": "r²SCAN, with Bader's analysis of the density", "program": "our DFT code", "known_error": "In our tests on over 100 crystals, our DFT code's and VASP's mean charges of an element differed by 0.01 e in the median, and by about 0.3 e at most, in perchlorates, where our DFT code's match a calculation with all the electrons."}, "notes": ["Sites are numbered by element in the order of the structure's list, and are given only where an element's atoms differ by 0.05 e or more.", "A Bader charge is not an oxidation state: in a salt it's usually smaller, and in an alloy it also counts how the atoms share the space.", "Our own script averages the atoms' charges, and gives any maximum of the density on a bond between two like atoms of a non-metal or metalloid to those atoms.", "Electrons between the atoms, as in an electride, count as an atom's unless the density has a maximum there.", "The remaining notes are on the crystal's structure and ground state.", "A crystal with this formula and space group has been made, but this one began from another, predicted structure, and needn't have the same arrangement of atoms.", "r²SCAN puts the magnetic metals Cr, Fe and Co too low in energy beside many of their compounds, so one that has been made can seem unstable, most of all where that element is among its competing phases.", "r²SCAN can give a metal moments that are too large, or that the real one lacks, and can choose the wrong order."], "values": {"mean_charges_e": {"Fe": 0.25, "B": -0.75}, "charges_of_unlike_sites_e": {"Fe1": 0.41, "Fe2": 0.2, "Fe3": 0.13}, "mean_basin_volumes_Å3": {"Fe": 10.4, "B": 8.6}}, "structure": {"cell": {"a": 8.183, "b": 2.878, "c": 6.785}, "sites": [["Fe", "4c", 0.0734, 0.25, 0.1344], ["Fe", "4c", 0.1587, 0.25, 0.7328], ["Fe", "4c", 0.3847, 0.25, 0.9518], ["B", "4c", 0.3072, 0.25, 0.4552]], "relaxed_in": "r²SCAN", "starting_structure": "a calculated one from the Open Quantum Materials Database"}, "ground_state": {"method": "r²SCAN", "program": "our DFT code", "energy_above_hull_meV_per_atom": 80, "magnetic_order": "ferromagnetic"}, "notes_on_the_results": {"notes": ["The remaining notes are on the crystal's structure and ground state.", "Another structure of this formula, one from the Materials Project in space group Pnma too but with its atoms arranged differently, lies 58 meV per atom below the crystal."]}, "run_times": {"this_property": ["Our DFT code, r²SCAN single point with Bader charges (16 atoms, 540 k-points, spin-polarised): 31 s on 16 vCPUs (AMD EPYC)."]}}